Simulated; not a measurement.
{"what": "The passage of one Ta atom through monolayer 1H-MoTe₂ with O in place of one Te of the upper face.", "series": ["Metals through monolayer 1H-MoTe₂ with O in place of one Te of the upper face (the metal changes)", "Ta through openings in monolayer 1H-MoTe₂ (the opening changes)", "Ta through sheets with O in place of one chalcogen of the upper face (the sheet changes)"], "method": "Plane-wave PAW DFT in our DFT code, with a smooth cutoff about 540 eV, Gaussian smearing of 0.01 eV, a dipole correction and a search for lower electronic states at each minimum and top. Structures, and every value that names no other method, are from r²SCAN+rVV10 on Γ alone, at its own lattice constant. The values of HSE06+rVV10, rev-vdW-DF2, RPBE are single points at those structures, and not their own minima or saddles. HSE06's rVV10 has our DFT code's own fitted damping. RPBE has no dispersion. Each value under energies includes the change that r²SCAN+rVV10 gave on a Γ-centred 3×3 k-mesh. The periodic cell is neutral, with one guest, and the sheet free-standing, with no substrate, metal film or field. Energies are static, with no zero-point or thermal terms, and with collinear spin and no spin–orbit coupling.", "search": "The learned potential PET-MAD-S 1.6 proposed the structures: it dropped the atom on up to ten spots of each face (or of one, where they're alike) and put it at 16 random places in the sheet, all within 2.6 Å of the defect's middle, and relaxed 14 ways through, of which 3 had their minima relaxed in DFT. The minima and tops given here were then relaxed in r²SCAN+rVV10, with every atom free and the cell fixed, the tops by a climbing elastic band. The atom was also dropped into the widest channel, and straight over the potential's best landing, in r²SCAN+rVV10 itself. The path is the lowest over all those hops, which may be joined through copies by symmetry. Hops that looked far lower than the highest weren't climbed. No path was tried on which the atom stays behind in place of one of the sheet's, so a lower route may exist.", "lab_check": "The barriers are unchecked, as we found no measured one for a metal's passage through a known opening. Against related measurements, mostly on supported sheets or bulk crystals, r²SCAN+rVV10 missed two of our marks. Taking a top under the free atom's energy plus 0.3 eV as passable, it gave 4 of 5 reported outcomes (3 of them inferred with DFT's help), but not the only one that was blocked, Au at bilayer silica. For K on graphene it gave a binding 46% (0.46 eV) stronger, and a height just over 7% lower, than those on graphite, against marks of 25% and 7%. It met our marks on 6 bond lengths in graphene's holes (1.2% off on average; 4 are EXAFS fits of N-doped carbon powders) and on adatoms' sites and magnetism (5 of 6 right, but not Co's site).", "known_errors": "The search can miss a lower path or minimum. A second one, with other random starts and twice the effort, moved 5 of 58 random cases' barriers by over 0.1 eV: one down by 0.4 eV (53%), and four up by 8 to 14%. Another learned potential led DFT to a barrier over 0.1 eV lower in 2 of 27 (by 4 to 5%), and to such a deeper minimum in 1 of 28 (by 7% of its binding). Cells about twice as large moved 10 barriers by 0.05 eV on average (1.5% of their mean, but 45% of the smallest), and their binding energies by up to 7%, though the cases that depend most on the k-mesh weren't among them. In 4 cases VASP, on the same structures, differed by up to 0.02 eV in the barrier (at most 8%) and up to 0.13 eV in the binding energy (29% of that one).", "definitions": "A minimum counts if the guest has pulled none of the sheet's atoms from its place and lies within 3.4 Å of the defect's axis, or else only where no other was found. A landing is the lowest such one that an atom dropped from that side relaxed into, which can lie within the sheet, or at which the proposed paths stopped at over 2.3 Å from the middle on that side, if the way from there has the same top. A barrier is the path's top over that landing, so it leaves out the energy to get away again afterwards. The binding energy is the free atom's and the empty sheet's, less that of the deepest minimum that counts, which needn't lie on the path. A height is over the sheet's middle plane, as that lies about the atom. The solid metal is bcc Ta.", "doubts": ["Some of these results are doubtful; see the notes after them."], "empty_sheet": {"cell": "Mo21O1Te41", "unstrained_lattice_constant_A": 3.54, "faces_are_alike": false, "widest_straight_channel_radius_to_the_nuclei_A": 1.92, "cell_moment_muB": {"r²SCAN+rVV10": 0.0, "HSE06+rVV10": 0.0, "rev-vdW-DF2": 0.0, "RPBE": 0.0}, "highest_filled_and_lowest_empty_level_from_the_upper_vacuum_eV": {"r²SCAN+rVV10": [-5.13, -4.0], "HSE06+rVV10": [-5.37, -3.89]}, "about": "This is the lowest form that was found from starts near the plain cut. One whose atoms have hopped to other sites could be lower.", "largest_move_as_the_opening_relaxed_A": 0.35}, "free_atom_moment_muB": {"r²SCAN+rVV10": 3.0, "HSE06+rVV10": 3.0, "rev-vdW-DF2": 3.0, "RPBE": 3.0}, "outcome": "A trap lies on the path, out of which the atom has to climb about 4.8 eV in r²SCAN+rVV10, more than the barrier from above. On the way from below the atom meets a trap, out of which it has to climb about 1.6 eV in r²SCAN+rVV10, more than the barrier from that side. In its deepest minimum the guest has opened a bond of the sheet, and pushed one Mo 1.9 Å from its site. That minimum still counts, as each atom keeps at least half of its bonds.", "energies": {"barrier_from_above_eV": {"r²SCAN+rVV10": 4.37, "HSE06+rVV10": 4.93, "rev-vdW-DF2": 4.22, "RPBE": 3.89}, "barrier_from_below_eV": {"r²SCAN+rVV10": 0.29, "HSE06+rVV10": 0.13, "rev-vdW-DF2": 0.14, "RPBE": 0.29}, "binding_energy_eV": {"r²SCAN+rVV10": 6.92, "HSE06+rVV10": 7.71, "rev-vdW-DF2": 6.64, "RPBE": 5.7}, "top_over_the_free_atom_eV": {"r²SCAN+rVV10": -2.2, "HSE06+rVV10": -2.33, "rev-vdW-DF2": -2.1, "RPBE": -1.41}, "top_over_the_deepest_minimum_eV": {"r²SCAN+rVV10": 4.72, "HSE06+rVV10": 5.38, "rev-vdW-DF2": 4.54, "RPBE": 4.29}, "deepest_minimum_over_the_solid_metal_eV": {"r²SCAN+rVV10": 1.38}, "top_over_the_solid_metal_eV": {"r²SCAN+rVV10": 6.1}, "deepest_minimum_over_an_adatom_on_the_perfect_sheet_eV": {"r²SCAN+rVV10": -4.48, "HSE06+rVV10": -5.3, "rev-vdW-DF2": -4.42, "RPBE": -4.03}, "top_over_an_adatom_on_the_perfect_sheet_eV": {"r²SCAN+rVV10": 0.24, "HSE06+rVV10": 0.08, "rev-vdW-DF2": 0.12, "RPBE": 0.25}}, "agreement": {"barrier_from_above": "The 4 functionals span 1.04 eV (24% of r²SCAN+rVV10's value), and agree on the sign.", "binding_energy": "The 4 functionals span 2.01 eV (29% of r²SCAN+rVV10's value), and agree on the sign.", "top_over_the_free_atom": "The 4 functionals span 0.92 eV (42% of r²SCAN+rVV10's value), and agree on the sign."}, "landing_from_above": {"height_A": 0.05, "nearest_neighbours_A": {"O": [2.18], "Mo": [2.61, 2.7, 2.74], "Te": [2.71, 2.74, 2.87, 2.93, 2.96]}, "guest_hirshfeld_moment_muB": 0.13, "guest_bader_charge_e": 1.34, "sheet_bonds_opened": ["Mo–Te from 2.76 to 4.38 Å", "Mo–Te from 2.73 to 4.29 Å"], "sheet_bonds_made": ["Mo–Te from 4.30 to 2.84 Å", "Mo–Te from 4.33 to 2.80 Å", "Mo–Mo from 3.53 to 2.63 Å"], "largest_move_of_a_sheet_atom_A": 1.57, "cell_moment_muB": {"r²SCAN+rVV10": 1.0, "HSE06+rVV10": 1.0, "rev-vdW-DF2": 1.0, "RPBE": 1.0}, "highest_filled_and_lowest_empty_level_from_the_upper_vacuum_eV": {"r²SCAN+rVV10": [-4.8, -4.44], "HSE06+rVV10": [-5.05, -4.34]}}, "landing_from_below": {"height_A": -3.34, "nearest_neighbours_A": {"Te": [2.66, 2.68, 2.68], "Mo": [3.33]}, "guest_hirshfeld_moment_muB": 2.73, "guest_bader_charge_e": 0.64, "largest_move_of_a_sheet_atom_A": 0.25, "cell_moment_muB": {"r²SCAN+rVV10": 5.0, "HSE06+rVV10": 5.0, "rev-vdW-DF2": 5.0, "RPBE": 5.0}, "highest_filled_and_lowest_empty_level_from_the_upper_vacuum_eV": {"r²SCAN+rVV10": [-4.62, -4.08], "HSE06+rVV10": [-4.77, -3.99]}}, "deepest_minimum": {"height_A": 0.02, "nearest_neighbours_A": {"O": [2.01], "Mo": [2.6, 2.79, 2.85], "Te": [2.75, 2.82, 2.88, 2.98, 3.02]}, "guest_hirshfeld_moment_muB": 0.12, "guest_bader_charge_e": 1.44, "sheet_bonds_opened": ["Mo–O from 2.06 to 4.10 Å", "Mo–Te from 2.74 to 4.50 Å"], "sheet_bonds_made": ["Mo–Mo from 3.70 to 2.60 Å", "Mo–Mo from 3.70 to 2.61 Å", "Mo–Te from 4.71 to 2.86 Å", "Mo–Te from 4.63 to 2.85 Å"], "largest_move_of_a_sheet_atom_A": 1.91, "cell_moment_muB": {"r²SCAN+rVV10": 1.0, "HSE06+rVV10": 1.0, "rev-vdW-DF2": 1.0, "RPBE": 1.0}, "highest_filled_and_lowest_empty_level_from_the_upper_vacuum_eV": {"r²SCAN+rVV10": [-4.76, -4.27], "HSE06+rVV10": [-5.11, -4.26]}}, "top_of_the_path": {"height_A": -2.94, "nearest_neighbours_A": {"Te": [2.59, 2.63, 2.63], "Mo": [2.9]}, "guest_hirshfeld_moment_muB": 1.43, "guest_bader_charge_e": 0.83, "largest_move_of_a_sheet_atom_A": 0.49, "cell_moment_muB": {"r²SCAN+rVV10": 1.0, "HSE06+rVV10": 1.0, "rev-vdW-DF2": 1.0, "RPBE": 1.0}, "about_the_moments": "On the finer k-mesh r²SCAN+rVV10 gives the cell 5.0 μB, so these moments, and the splitting of any levels, come partly from the coarser one.", "highest_filled_and_lowest_empty_level_from_the_upper_vacuum_eV": {"r²SCAN+rVV10": [-4.54, -4.19], "HSE06+rVV10": [-4.79, -4.08]}, "energy_of_bending_the_sheet_alone_eV": 1.09}, "path": {"about": "From above to below, in r²SCAN+rVV10, without the finer mesh. Energies count from the landing from above, and the images' include the smearing's entropy.", "steps": [{"minimum_eV": 0.0, "height_A": 0.05, "nearest_neighbours_A": {"O": [2.18], "Mo": [2.61, 2.7, 2.74], "Te": [2.71, 2.74, 2.87, 2.93, 2.96]}}, {"hop": "climbed", "top_eV": 1.33, "images_height_A": [0.05, -0.1, -0.08, 0.04, 0.02, 0.03, -0.07, -0.08, 0.05], "images_eV": [0.0, 0.67, 1.17, 1.09, 1.33, 1.12, 1.15, 0.39, 0.0], "images_cell_moment_muB": [1.0, 1.0, 1.0, 1.0, 1.0, 1.0, 1.0, 1.0, 1.0], "its_dips_relaxed": [{"minimum_eV": -0.35, "height_A": 0.02, "nearest_neighbours_A": {"O": [2.01], "Mo": [2.6, 2.79, 2.85], "Te": [2.75, 2.82, 2.88, 2.98, 3.02]}}]}, {"minimum_eV": 0.0, "height_A": 0.05, "nearest_neighbours_A": {"O": [2.17], "Mo": [2.61, 2.7, 2.74], "Te": [2.72, 2.75, 2.86, 2.93, 2.96]}}, {"hop": "climbed", "top_eV": 0.76, "images_height_A": [0.05, -0.03, -0.13, -0.23, -0.4], "images_eV": [0.0, 0.08, 0.46, 0.76, 0.62], "images_cell_moment_muB": [1.0, 1.0, 1.0, 1.0, 1.0]}, {"minimum_eV": 0.62, "height_A": -0.4, "nearest_neighbours_A": {"O": [2.19], "Mo": [2.6, 2.61, 2.69], "Te": [2.74, 2.74, 2.84, 2.92, 3.06]}}, {"hop": "climbed", "top_eV": 1.76, "images_height_A": [-0.4, -0.7, -0.81, -0.77, -0.64, -0.01, -0.35], "images_eV": [0.62, 1.21, 1.37, 1.76, 1.62, 0.55, 1.0], "images_cell_moment_muB": [1.0, 1.0, 1.0, 1.0, 1.0, 1.0, 1.0], "its_dips_relaxed": [{"minimum_eV": 0.13, "height_A": 0.0, "nearest_neighbours_A": {"Mo": [2.64, 2.67, 2.91], "Te": [2.7, 2.71, 2.8, 2.83, 2.94, 2.98]}}]}, {"minimum_eV": 1.0, "height_A": -0.35, "nearest_neighbours_A": {"Mo": [2.66, 2.69, 2.76], "Te": [2.69, 2.77, 2.83, 2.9, 3.0, 3.16]}}, {"hop": "climbed", "top_eV": 4.48, "images_height_A": [-0.35, -0.22, -0.84, -1.21, -0.83, -1.39, -1.82, -2.94, -3.34], "images_eV": [1.0, 1.12, 1.17, 0.94, 1.32, 1.94, 2.71, 4.5, 4.2], "images_cell_moment_muB": [1.0, 1.0, 1.0, 1.0, 1.0, 1.0, 1.0, 3.0, 5.0], "its_dips_relaxed": [{"minimum_eV": 0.93, "height_A": -1.23, "nearest_neighbours_A": {"Te": [2.63, 2.93, 3.09], "Mo": [2.65, 2.67, 2.78]}}]}, {"minimum_eV": 4.2, "height_A": -3.34, "nearest_neighbours_A": {"Te": [2.66, 2.68, 2.68], "Mo": [3.33]}}], "crosses_this_far_from_the_axis_A": 3.7}, "structures": {"about": "Cartesian positions in Å, from r²SCAN+rVV10, of the guest and of 24 of the sheet's atoms about its way.", "cell": [[15.928, 3.065, 0.0], [-10.619, 12.261, 0.0], [0.0, 0.0, 18.0]], "empty": ["Mo -1.58 0.92 -0.10", "O 0.00 0.00 0.85", "Te 0.00 0.00 -2.14", "Te -1.72 2.95 1.76", "Te -1.78 3.04 -1.80", "Mo 3.52 -2.03 -0.02", "Mo 1.58 0.91 -0.10", "Te 3.41 0.01 1.76", "Te 3.52 0.02 -1.80", "Mo 0.00 4.06 -0.02", "Te 1.72 2.94 1.76", "Te 1.78 3.03 -1.80", "Mo 5.28 1.04 0.02", "Mo 3.54 4.05 0.02", "Te 5.30 3.05 1.84", "Te 5.32 3.07 -1.77", "Mo -3.52 -2.03 -0.02", "Te -1.69 -2.96 1.76", "Te -1.75 -3.06 -1.80", "Te -3.40 0.02 1.76", "Te -3.52 0.02 -1.80", "Mo 0.00 -1.82 -0.10", "Te 1.69 -2.96 1.76", "Te 1.74 -3.06 -1.80"], "landing_from_above": ["Ta 1.77 -0.50 -0.05", "Mo -1.96 0.65 -0.14", "O -0.18 -0.08 0.83", "Te -0.11 -0.07 -2.17", "Te -1.61 2.88 1.65", "Te -1.70 2.98 -1.75", "Mo 3.90 -2.17 0.02", "Mo 0.28 1.79 -0.17", "Te 3.67 -0.07 1.89", "Te 3.75 -0.09 -1.86", "Mo 0.12 4.42 -0.01", "Te 1.79 3.02 1.72", "Te 1.83 3.22 -1.84", "Mo 5.40 1.04 0.04", "Mo 3.64 4.10 0.02", "Te 5.31 3.04 1.87", "Te 5.33 3.04 -1.79", "Mo -3.60 -2.08 -0.04", "Te -1.83 -3.02 1.85", "Te -1.89 -3.15 -1.93", "Te -3.56 -0.09 1.85", "Te -3.72 -0.10 -1.95", "Mo -0.36 -2.01 -0.12", "Te 1.71 -2.87 1.68", "Te 1.78 -2.97 -1.69"], "landing_from_below": ["Ta 1.90 1.09 -3.52", "Mo -1.59 0.93 -0.11", "O 0.01 0.00 0.78", "Te -0.16 -0.09 -2.32", "Te -1.72 2.94 1.76", "Te -1.80 3.04 -1.82", "Mo 3.51 -2.08 -0.02", "Mo 1.56 0.89 -0.21", "Te 3.39 0.03 1.67", "Te 3.65 -0.05 -1.85", "Mo -0.05 4.08 -0.02", "Te 1.72 2.91 1.67", "Te 1.78 3.17 -1.84", "Mo 5.33 1.07 0.02", "Mo 3.59 4.08 0.02", "Te 5.30 3.06 1.85", "Te 5.35 3.09 -1.78", "Mo -3.52 -2.03 -0.01", "Te -1.69 -2.96 1.76", "Te -1.76 -3.09 -1.79", "Te -3.40 0.02 1.76", "Te -3.55 0.02 -1.78", "Mo 0.00 -1.84 -0.11", "Te 1.68 -2.95 1.76", "Te 1.73 -3.08 -1.81"], "deepest_minimum": ["Ta -0.40 1.57 -0.08", "Mo -3.24 1.85 0.02", "O 0.29 -0.07 0.86", "Te 0.16 -0.08 -2.20", "Te -1.73 3.21 1.88", "Te -1.78 3.26 -1.86", "Mo 3.64 -2.05 -0.05", "Mo 2.02 0.63 -0.17", "Te 3.59 -0.11 1.85", "Te 3.76 -0.12 -2.00", "Mo -0.02 4.33 0.01", "Te 1.68 2.83 1.65", "Te 1.72 2.95 -1.72", "Mo 5.29 0.96 -0.01", "Mo 3.51 4.05 0.02", "Te 5.24 3.01 1.80", "Te 5.27 3.04 -1.77", "Mo -3.57 -2.14 0.01", "Te -1.62 -2.91 1.77", "Te -1.69 -3.00 -1.78", "Te -3.59 -0.10 1.82", "Te -3.63 -0.09 -1.79", "Mo 0.14 -1.90 -0.09", "Te 1.80 -3.01 1.75", "Te 1.83 -3.12 -1.81"], "top_of_the_path": ["Ta 1.79 1.02 -3.22", "Mo -1.63 0.92 -0.13", "O -0.02 -0.01 0.73", "Te -0.35 -0.20 -2.43", "Te -1.71 2.93 1.75", "Te -1.82 3.04 -1.83", "Mo 3.51 -2.11 -0.05", "Mo 1.47 0.84 -0.35", "Te 3.37 0.07 1.57", "Te 3.76 -0.06 -1.86", "Mo -0.07 4.09 -0.05", "Te 1.74 2.87 1.58", "Te 1.83 3.27 -1.86", "Mo 5.40 1.10 0.02", "Mo 3.65 4.12 0.03", "Te 5.32 3.07 1.88", "Te 5.38 3.11 -1.78", "Mo -3.53 -2.04 0.01", "Te -1.68 -2.97 1.77", "Te -1.79 -3.14 -1.77", "Te -3.40 0.02 1.77", "Te -3.61 0.01 -1.77", "Mo -0.02 -1.87 -0.13", "Te 1.68 -2.93 1.75", "Te 1.72 -3.09 -1.83"]}, "notes_on_the_results": {"doubts": ["The top is a crossing of two electronic states, and not a smooth saddle. Other functionals would put that crossing elsewhere, so their single points there are probably too low.", "The path crosses the sheet about 3.7 Å from the defect's middle, and so beside the opening."]}, "run_times": ["relaxation with r²SCAN+rVV10 in our DFT code (3 atoms): 9 s on 8 vCPUs (AMD EPYC).", "starting structures, relaxed by the learned potential PET-MAD-S 1.6 (63 atoms): 37 s on 4 vCPUs (AMD EPYC).", "r²SCAN+rVV10 relaxations in our DFT code, with searches for lower electronic states, 30 runs (63 to 64 atoms): 151 to 6,720 s each on 16 vCPUs (AMD EPYC, AMD EPYC 9755, Intel Xeon).", "a search for resting places and paths, by the learned potential PET-MAD-S 1.6 (64 atoms): 1,021 s on 8 vCPUs (Intel Xeon).", "r²SCAN+rVV10 climbing elastic band in our DFT code, with a search for lower electronic states at its top, 11 runs (64 atoms): 2,651 to 10,667 s each on 16 vCPUs (AMD EPYC, Intel Xeon).", "single points in our DFT code, with searches for lower electronic states, by r²SCAN+rVV10, rev-vdW-DF2, RPBE, 6 runs (1 to 64 atoms): 60 to 3,004 s each on 16 vCPUs (AMD EPYC, AMD EPYC 9755, Intel Xeon).", "HSE06+rVV10 single point in our DFT code, started from r²SCAN+rVV10's, with searches for lower electronic states, 5 runs (1 to 64 atoms): 27 to 188 s each on one H100.", "single points in our DFT code, with searches for lower electronic states, by r²SCAN+rVV10 (63 atoms): 334 s on 16 vCPUs (AMD EPYC).", "HSE06+rVV10 single point in our DFT code, started from r²SCAN+rVV10's, with searches for lower electronic states (63 atoms): 50 s on one H200.", "r²SCAN+rVV10 relaxation of the solid metal in our DFT code (1 atoms): 10 s on 8 vCPUs (AMD EPYC)."]}